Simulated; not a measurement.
{"formula": "CaZn2", "space_group": "Imma", "property": "the elastic constants, and the bulk, shear and Young's moduli, in a hybrid", "method": {"name": "small strains in a hybrid, starting from the crystal as relaxed in PBE0", "program": "dft", "run_in": "PBE0", "as_run": ["The DFT code strained the relaxed crystal in PBE0. Its stresses are corrected for a coarse k-mesh by runs of r²SCAN. r²SCAN has next to no gap there, so a second coarse mesh checks that correction. With unscreened exchange a metal's shear constants may be further off."], "in_general": "The crystal is strained slightly along each independent direction, in the hybrid that relaxed it and its own magnetic order. Each cell's atoms are relaxed on a coarse k-mesh, and r²SCAN's change of stress on a fine one corrects for that, except in a magnetic or correlated insulator, or where a strain nearly closes r²SCAN's gap. The moduli are Hill's means at 0 K. The DFT code relaxes the crystal and each strained cell's atoms, and gives the stresses. Our own scripts combine them and fit the constants.", "caveats": ["Those differ slightly, which adds to the error of any difference between the runs, and can by itself fail a check."]}, "caution": "Some of these results are doubtful; see the notes after them.", "structure": {"cell": {"a": 4.624, "b": 7.395, "c": 7.579}, "sites": [["Ca", "4e", 0, 0.25, 0.051], ["Zn", "8h", 0, 0.0622, 0.6639]], "relaxed_in": "PBE0", "starting_structure": "a calculated one from the Materials Project"}, "values": {"bulk_modulus_in_GPa": 44, "shear_modulus_in_GPa": 26, "Young's_modulus_in_GPa": 64}, "notes_on_the_results": {"notes": ["The DFT code strained the relaxed crystal in PBE0. Its stresses are corrected for a coarse k-mesh by runs of r²SCAN. r²SCAN has next to no gap there, so a second coarse mesh checks that correction. With unscreened exchange a metal's shear constants may be further off.", "Elastic constants in GPa (atoms relaxed under strains of about 2%, x along a and y in the plane of a and b): C₁₁ = 111, C₁₂ = 11.1, C₁₃ = 27.0, C₂₂ = 81.6, C₂₃ = 31.2, C₃₃ = 68.6, C₄₄ = 20.0, C₅₅ = 31.0, C₆₆ = 19.3.", "A polycrystal, by Hill's mean: bulk modulus 44.2 GPa, shear modulus 25.5 GPa, Young's modulus 64.2 GPa, Poisson's ratio 0.26.", "With 192 k-points on the coarse mesh in place of 144, the bulk and shear moduli are 44.0 and 25.9 GPa, and single strains' stiffnesses move by up to 16%.", "Held at PBE0's lattice and not its own, and with its atoms relaxed, r²SCAN gives a bulk modulus of 40.7 GPa and a shear modulus of 24.0 GPa."], "on_the_method": {"caveats": ["With 192 k-points on the coarse mesh in place of 144, the bulk and shear moduli are 44.0 and 25.9 GPa, and single strains' stiffnesses move by up to 16%."]}}, "run_times": {"this_calculation": ["r²SCAN relaxation in a fixed cell for the elastic constants, 7 runs (6 atoms, 15×15×15 k-mesh, 4 steps): 1.9 to 4.8 min each on 16 vCPUs, summing to 24 min.", "PBE0 relaxation in a fixed cell for the elastic constants, 6 runs (6 atoms, 144 k-points): from 2.8 min (4 steps) to 8.4 min (5 steps) on 16 vCPUs, summing to 33 min.", "r²SCAN single point for the elastic constants, 12 runs (6 atoms): from 5 s (144 k-points) to 7 s (192 k-points) on 4 vCPUs (AMD EPYC), summing to 76 s.", "r²SCAN single point for the elastic constants, 6 runs (6 atoms, 15×15×15 k-mesh): 15 to 38 s each on 16 vCPUs, summing to 2.8 min.", "PBE0 single point for the elastic constants, 6 runs (6 atoms, 192 k-points): 62 s to 1.9 min each on 16 vCPUs, summing to 7.4 min.", "Together these used 18 vCPU-hours."]}}